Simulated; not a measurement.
{"formula": "ScMgZn2", "space_group": "Cmcm", "property": "optical response and colour of a metal", "method": {"name": "r²SCAN", "program": "dft", "known_error": "In our tests on 21 metals, its reflectance near 633 nm missed the measured one by 4 percentage points in the median, but by 19 to 28 in copper, TiN and AuAl₂, and in an earlier test by 38 in VN."}, "notes": ["The spectrum is that of independent particles, without local fields or spin–orbit coupling. The free electrons' damping isn't calculated, but taken as 0.1 eV. The transitions between bands are smeared by 0.1 eV, and their lifetimes, which would smooth peaks and dips, are left out.", "A reflectance is a flat surface's at normal incidence, and the colour is that of its mirror reflection in daylight. They and ε are means over polarisations. The film is free-standing and has that mean ε, and the sunlight is AM1.5G. The sphere is far smaller than the wavelength, and a value for a range is a mean over photon energy.", "The lowest plasmon is taken as the first energy at which ε₁ rises through zero with an ε₂ under 2, or under 5 if that zero is sharp. The strongest peak of energy loss can lie far higher. Over 8 eV ε₁ often grazes zero, so the plasmon can be many eV wide, and another zero could have counted. Its energy hasn't been tested against measurement."], "values": {"unscreened_plasma_energy_of_free_electrons_eV": 4.61, "least_unscreened_plasma_energy_over_polarisations_eV": 3.89, "polarisation_of_plasmon_and_onset": "along c", "lowest_plasmon_eV": 13.19, "interband_onset_eV": null, "reflectance_percent": {"450 nm": 50, "550 nm": 50, "633 nm": 57, "650 nm": 58}, "permittivity_at_633_nm": {"ε1": -5.1, "ε2": 14}, "interband_ε2": {"0.5 eV": 96, "0.75 eV": 38, "1 eV": 28, "1.25 eV": 24, "1.5 eV": 19, "2 eV": 13, "3 eV": 12, "5 eV": 7.8}, "plasmonic_quality_−ε1/ε2_at_633_nm": 0.37, "colour_CIELAB": {"L*": 77, "a*": 3, "b*": 2, "C*": 3}, "sunlight_absorbed_by_an_opaque_piece_percent": 38, "daylight_through_a_10_nm_film_percent": 31, "width_of_hyperbolic_range_eV": 0.0, "absorption_of_a_small_sphere_in_water_um2_per_um3": {"400 to 700 nm": 19, "700 to 1350 nm": 5.7}, "mean_interband_ε2_from_800_to_2500_nm": 35}, "structure": {"cell": {"a": 6.559, "b": 9.542, "c": 4.536}, "sites": [["Sc", "4c", 0, 0.1301, 0.25], ["Mg", "4c", 0, 0.6503, 0.25], ["Zn", "8g", 0.2731, 0.8966, 0.25]], "relaxed_in": "r²SCAN", "starting_structure": "a calculated one from the Open Quantum Materials Database"}, "ground_state": {"method": "r²SCAN", "program": "dft", "energy_above_hull_meV_per_atom": 50, "magnetic_order": "none"}, "notes_on_the_results": {"notes": ["The free electrons' plasma energy is 4.61 eV (3.9 along a, 4.6 along b and 5.3 along c). The plasmon is given for light polarised along c, where the crystal conducts best. That polarisation's ε₁ first rises through zero at 2.13 eV, but with an ε₂ of 15 that is too damped to count as a plasmon. The lowest zero that is sharp, or has little loss, is the plasmon at 13.19 eV.", "For light polarised along c, the ε₂ of the transitions between bands is already over 1 at 0.3 eV, the lowest energy that is looked at, so no onset is given. A clear window, in which it stays under 1 just above the plasmon, is looked for only where the plasmon lies under 5 eV.", "At 633 nm, depending on the polarisation, it reflects 55% along a, 63% along b and 53% along c, a contrast of 10 points.", "The absorption of a small sphere of it in water has no strong, clear peak between 0.5 and 5 eV, but rises to 63 μm² per μm³ by 5 eV. The sphere's plasmon needs ε₁ near −3.5 and a small ε₂.", "From 3.09 eV to 3.84 eV, ε₁ is negative for one polarisation and positive for another, and that is the widest of several such stretches. But to count as hyperbolic it has to be larger in size than ε₂ in both, and no such range is 0.05 eV wide. Within that stretch it comes nearest at 3.36 eV, where ε is 1.9 + 12i along a, −0.17 + 11i along b and −3.7 + 12i along c.", "The remaining notes are on the crystal's structure and ground state.", "The crystal lies 50 meV per atom above another structure of this formula, one from the Materials Project in space group Fm-3m."]}, "run_times": {"this_property": ["r²SCAN single point with independent-particle optics (8 atoms, 420 k-points, 210-point k-mesh for the optics, 101 bands, k·p interpolation between the k-points): 85 s on 4 vCPUs (Intel Xeon)."]}}